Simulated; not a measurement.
{"formula": "HgCr2Se4", "space_group": "Fd-3m", "property": "relaxed structure and ground state", "method": {"name": "revPBE+D3", "program": "dft", "in_general": "The crystal is relaxed with density functional theory in a plane-wave PAW code, using revPBE+D3, with spin. That is revPBE, a GGA functional, with the D3(BJ) correction for dispersion forces. DFT starts from a learned potential's guess (PET-MAD or PET-OMat) where that lies near the starting structure, and from the starting structure too where the guess goes far. A few collinear magnetic orders are tried wherever a moment survives, and the relaxation keeps the starting symmetry unless such an order lowers it. All this is at 0 K, for perfectly ordered crystals, without zero-point energy, spin–orbit coupling or a Hubbard U.", "caveats": ["The ground state's runs didn't search the filling of the open d or f shell, so a state of lower energy, perhaps with a gap, may have been missed."]}, "caution": "Some of these results are doubtful; see the notes after them.", "values": {"volume_Å3_per_atom": 21.64, "density_g_per_cm3": 6.8, "formation_energy_eV_per_atom": -0.541, "band_gap_eV": 0.0, "magnetic_order": "ferromagnetic", "net_spin_moment_μB_per_formula_unit": 6.0, "largest_atomic_spin_moment_μB": 2.79}, "structure": {"origin_choice": 2, "cell": {"a": 10.661}, "sites": [["Hg", "8a", 0.125, 0.125, 0.125], ["Cr", "16d", 0.5, 0.5, 0.5], ["Se", "32e", 0.2654, 0.2654, 0.2654]], "relaxed_in": "revPBE+D3", "starting_structure": "a calculated one from the Materials Project", "before_relaxation": {"space_group": "Fd-3m", "origin_choice": 2, "cell": {"a": 10.838}, "sites": [["Hg", "8a", 0.125, 0.125, 0.125], ["Cr", "16d", 0.5, 0.5, 0.5], ["Se", "32e", 0.2655, 0.2655, 0.2655]]}}, "notes_on_the_results": {"notes": ["Relaxed HgCr₂Se₄: space group Fd-3m, 14 atoms in the primitive cell, 21.64 Å³ per atom, 6.80 g/cm³", "Neighbours: Hg has 4 Se at 2.59 Å [HgSe₄ tetrahedron]. Cr has 6 Se at 2.51 Å [CrSe₆ octahedron, angles 82 to 98°]. Se has 3 Cr at 2.51 Å and 1 Hg at 2.59 Å. The shortest Cr–Cr distance is 3.77 Å.", "Formation energy: −0.541 eV per atom, from bcc Hg (space group Im-3m; revPBE+D3 puts this form 12 meV per atom lower than α-Hg), antiferromagnetic bcc Cr (space group Im-3m) and trigonal Se (space group P3_121).", "D3's coefficients for Cr aren't steady in this crystal. As its lengths go from 85% to 102%, their change moves D3's energy by 210 meV per atom, by the program s-dftd3. In our tests of HSE06+D3, crystals in which it moved by over 8 meV per atom typically came out 2% larger in volume than in r²SCAN+rVV10, and others 3% smaller. So this cell and its energy may be false.", "Magnetism: ferromagnetic, with a net moment of 6.00 μB per formula unit (μ₀M = 0.461 T). The moments within atomic spheres, whose radii are about 0.4 of each atom's shortest bond and so grow with it, are Cr 2.79, Se −0.07 μB.", "This is the lowest state found from six collinear starts. On the structure relaxed from parallel spins, rougher runs with fewer k-points give the states these energies in meV per Cr, by the share of Cr–Cr pairs that are opposed: parallel, 0; 1/4 at 3.77 Å and half at 6.53 Å, +12.5; 1/3 at 3.77 Å and 2/3 at 6.53 Å, +15.0; 2/3 at 3.77 Å and 1/3 at 6.53 Å, +48. With each relaxed and with the full k-points, the best other state lies 11.7 meV per Cr higher. The gap depends on that small lead: on the k-points of the final runs in revPBE+D3, the opposed order at +11.7 meV per Cr has a gap of about 0.4 eV, where this one has none. The list leaves out further states, from +59 up.", "Band gap (revPBE+D3): none, as the valence and conduction bands overlap, by at least 0.06 eV. The density of states at the Fermi level, averaged over about 0.1 eV, is 0.03 per eV per atom. Its spin polarisation is 57%, in favour of the majority spin. It only just counts as a half-metal: the majority spin has a gap of 0.49 eV, with the Fermi level 0.11 eV above the gap's lower edge. But the average reaches an edge of that gap, so the polarisation isn't a half-metal's 100% in the other spin, and the crystal may only be near one."], "on_the_method": {"caveats": ["D3's coefficients for Cr aren't steady in this crystal. As its lengths go from 85% to 102%, their change moves D3's energy by 210 meV per atom, by the program s-dftd3. In our tests of HSE06+D3, crystals in which it moved by over 8 meV per atom typically came out 2% larger in volume than in r²SCAN+rVV10, and others 3% smaller. So this cell and its energy may be false.", "D3's coefficients change steeply with this crystal's size, which may have given it a false cell, energy, modulus or magnetic order."]}}, "run_times": {"this_calculation": ["revPBE+D3 single point, 9 runs: from 7 s (14 atoms, 128 k-points, spin-polarised, light settings) to 5.5 min (28 atoms, 64 k-points, spin-polarised, light settings) on 4 vCPUs, summing to 11 min.", "revPBE+D3 single point, 2 runs (28 atoms, spin-polarised): 8 s (64 k-points, light settings) and 50 s (256 k-points) on 16 vCPUs (AMD EPYC).", "revPBE+D3 relaxation, 2 runs (spin-polarised, 5 steps): 16 s (28 atoms, 32 k-points) and 20 s (14 atoms, 5×5×5 k-mesh) on 16 vCPUs.", "revPBE+D3 single point with band energies, 5 runs (14 atoms, 8×8×8 k-mesh, spin-polarised): from 7 s (bands at 9 k-points) to 24 s (bands at 47 k-points) on 16 vCPUs (AMD EPYC), summing to 63 s.", "s-dftd3, D3 dispersion energies at several volumes (14 atoms): 2 s on 4 vCPUs (AMD EPYC).", "Together these used 86 vCPU-minutes."]}}